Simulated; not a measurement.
{"formula": "CoO", "space_group": "R-3m", "property": "the elastic constants, and the bulk, shear and Young's moduli", "method": {"name": "small strains, starting from the crystal as relaxed in LDA", "program": "our DFT code", "run_in": "LDA", "as_run": ["Our DFT code strained the relaxed crystal, in LDA."], "by_quantity": ["bulk modulus: LDA, Hill's mean"], "in_general": "The cell is strained slightly along each independent direction, its atoms are relaxed, and the elastic constants are read from the stresses, in the ground state's own method and magnetic order. The moduli are Hill's means for a dense polycrystal at 0 K. They say how a perfect crystal gives at first, and nothing of when it yields or breaks. Our DFT code, VASP or ABINIT gives the forces and stresses, and our own scripts fit the constants to them. Outside our DFT code they also relax the atoms, and they correct VASP's stress for its cutoff.", "caveats": ["The ground state's runs didn't search the filling of the open d or f shell, so a state of lower energy, perhaps with a gap, may have been missed."]}, "notes": ["Our DFT code strained the relaxed crystal, in LDA."], "structure": {"cell": {"a": 2.694, "c": 7.978}, "sites": [["Co", "3a", 0, 0, 0], ["O", "3b", 0, 0, 0.5]], "relaxed_in": "LDA", "starting_structure": "a measured one from the Crystallography Open Database"}, "values": {"bulk_modulus_in_GPa": 244, "shear_modulus_in_GPa": 101, "Young's_modulus_in_GPa": 266}, "notes_on_the_results": {"notes": ["Elastic constants in GPa (atoms relaxed under strains of about 2%, x along a and y in the plane of a and b): C₁₁ = 331, C₁₂ = 132, C₁₃ = 223, C₃₃ = 490, C₄₄ = 123, C₁₄ = −36.5.", "A polycrystal, by Hill's mean: bulk modulus 244 GPa, shear modulus 101 GPa, Young's modulus 266 GPa, Poisson's ratio 0.32."]}, "run_times": {"this_calculation": ["Our DFT code, LDA relaxation in a fixed cell for the elastic constants, 5 runs (4 atoms, 27×27×27 k-mesh, spin-polarised, 1 step): 28 s to 4.6 min each on 16 vCPUs (Intel Xeon), summing to 10 min."]}}